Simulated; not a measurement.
{"formula": "NbNi5Pt6", "space_group": "Cmmm", "property": "plasma frequency and Fermi velocity", "method": {"name": "r²SCAN", "program": "The DFT code and BoltzTraP2 26.3.1", "known_error": "In our tests on 28 metals, its plasma frequencies missed the measured ones by 13% in the median and were mostly too high, most of all in the magnets Fe and FeSn, at 1.7 and 2.6 times the measured."}, "notes": ["BoltzTraP2 interpolated the bands from 1463 irreducible k-points. The sums over the Fermi surface are at 300 K, without spin–orbit coupling. The plasma frequency is Drude's, unscreened. All electrons are taken to have one mean free path λ, which isn't calculated. Correlations that make electrons heavier are left out.", "These are the figures of the magnetic order that is given, and can change much with that order.", "The remaining notes are on the crystal's structure and ground state.", "r²SCAN can give a metal moments that are too large, or that the real one lacks, and can choose the wrong order."], "values": {"plasma_frequency_eV": 4.22, "rms_fermi_velocity_1e5_m_per_s": 3.41, "resistivity_times_mean_free_path_1e-16_ohm_m2": 11.2, "lowest_plasma_frequency_eV": 3.94, "highest_plasma_frequency_eV": 4.37, "resistivity_times_mean_free_path_along_best_axis_1e-16_ohm_m2": 10.3, "resistivity_times_mean_free_path_along_worst_axis_1e-16_ohm_m2": 12.9, "spin_polarisation_of_current_percent": 22}, "structure": {"cell": {"a": 3.849, "b": 11.504, "c": 7.374}, "sites": [["Nb", "2a", 0, 0, 0], ["Ni", "2d", 0, 0, 0.5], ["Ni", "4i", 0, 0.3331, 0], ["Ni", "4j", 0, 0.3399, 0.5], ["Pt", "4l", 0, 0.5, 0.2503], ["Pt", "8n", 0, 0.1687, 0.2551]], "relaxed_in": "r²SCAN", "starting_structure": "a calculated one from the Alexandria database"}, "ground_state": {"method": "r²SCAN", "program": "dft", "energy_above_hull_meV_per_atom": 13, "magnetic_order": "ferromagnetic"}, "notes_on_the_results": {"notes": ["The plasma frequency is 4.37 eV along a, 4.34 along b and 3.94 along c, with a root mean square of 4.22.", "The resistivity times λ is 10.3 × 10⁻¹⁶ Ω m² along b, 10.6 along a and 12.9 along c, with a harmonic mean of 11.2.", "The mean plasma frequency is 3.29 eV for the majority spin and 2.64 eV for the minority spin, which add in squares. In these sums the two spins have 0.18 and 0.62 states per eV and atom, with root-mean-square velocities of 5.64 and 2.42 × 10⁵ m/s. With one relaxation time, the current's spin polarisation is 22%, in favour of the majority spin."]}, "run_times": {"this_property": ["r²SCAN single point with band energies, 11 runs (12 atoms, 540 k-points, spin-polarised): from 30 s (bands at 88 k-points) to 63 s (bands at 320 k-points) on 16 vCPUs (AMD EPYC), summing to 9.0 min.", "BoltzTraP2, band interpolation and Boltzmann transport, 4 runs (12 atoms): from 9 s (20 bands, 88 irreducible k-points) to 30 s (21 bands, 1,463 irreducible k-points) on 4 vCPUs (AMD EPYC), summing to 63 s.", "Together these used 2.5 vCPU-hours."]}}